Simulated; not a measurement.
{"formula": "ZnFeSnO4", "space_group": "P4_122", "property": "altermagnetism and spin splitting", "method": {"name": "r²SCAN+U (U = 2.5 eV on Fe)", "program": "dft", "known_error": "Its classing of a given order agreed with a second analysis for all 137 antiferromagnets in our tests, and r²SCAN overstated the largest splitting by 40% in the one metal that we set against photoemission (Yang et al., arXiv:2405.12575)."}, "notes": ["These values belong to the calculated collinear order, which may well not be the real one, and another order would have others.", "The remaining notes are on the crystal's structure and ground state.", "In our tests on oxides, the gap in r²SCAN with a U missed measured ones by 0.5 eV on average, and was about as often too wide as too narrow.", "r²SCAN+U can choose the wrong magnetic order, or give one to a crystal that really has none."], "caution": "The crystal's structure or ground state is in some doubt; see the notes after the results.", "values": {"is_altermagnet": true, "largest_spin_moment_within_a_sphere_μB": 3.34, "wave_type": "d", "mean_splitting_in_the_top_1_eV_of_filled_states_eV": 0.003, "mean_splitting_in_the_bottom_1_eV_of_empty_states_eV": 0.003, "largest_splitting_in_those_filled_states_eV": 0.022, "is_clearly_below_other_sorts_of_order": false, "best_other_order_less_best_altermagnet_meV_per_magnetic_atom": -0.3}, "structure": {"cell": {"a": 6.215, "c": 8.613}, "sites": [["Zn", "4a", 0, 0.2319, 0], ["Fe", "4c", 0.2435, 0.2435, 0.375], ["Sn", "4b", 0.5, 0.2404, 0], ["O", "8d", 0.0189, 0.2572, 0.7565], ["O", "8d", 0.2579, 0.476, 0.9905]], "relaxed_in": "r²SCAN+U (U = 2.5 eV on Fe)", "starting_structure": "a calculated one from the Open Quantum Materials Database"}, "ground_state": {"method": "r²SCAN+U", "program": "dft", "energy_above_hull_meV_per_atom": 19, "magnetic_order": "antiferromagnetic"}, "notes_on_the_results": {"notes": ["In the calculated order, spins are opposed in all of the Fe–Fe pairs at 3.71 Å and in all at 3.85 Å. The real crystal's pattern can be another.", "It is an altermagnet, of d-wave type. No translation or inversion takes one spin's atoms to the other's, but a fourfold screw rotation does. So the two spins' bands are split, with a sign that changes across two surfaces through Γ. Of the orders that were searched, the best that isn't an altermagnet lies within 1 meV per Fe of it, which is too close to rank. An order that alternates from cell to cell is no altermagnet. For each of the 5 distinct ways to double the cell, the one that is most like this order was also run, with no atom moved from this order's own relaxed structure. The lowest of those, which alternates across the (100) planes, lies within 1 meV per Fe of it, which is too close to rank. The energy that is given for the best other order counts the lowest of the doubled cells too.", "The splittings leave out spin–orbit coupling, and are between each band and the same band of the other spin at its k-point. A mean splitting is over a mesh of 251 k-points that is skewed to keep off the planes where symmetry allows no splitting. The largest splitting found in the top 1 eV of the filled states is 0.022 eV, between −0.13 and −0.10 eV from the valence top, at a point near k = (0.17, 0.17, 0). Bands are paired in order of energy, which understates a splitting where they cross. Here k is in the reciprocal axes of the conventional cell.", "The remaining notes are on the crystal's structure and ground state.", "The lowest calculated mixture of competing phases rests on the fitted energy of Fe, with which that metal's compounds are usually off by 0.1 eV for each of its atoms, and seldom by over 0.3. Alloys and other metal-rich compounds of Fe are left out in r²SCAN+U, and one of them might lower the mixture."]}, "run_times": {"this_property": ["r²SCAN+U single point with band energies (28 atoms, 180 k-points, bands at 125 k-points, spin-polarised): 2.5 min on 16 vCPUs (Intel Xeon).", "r²SCAN+U single point, 6 runs (spin-polarised): from 25 s (28 atoms, 64 k-points) to 1.8 min (56 atoms, 32 k-points) on 16 vCPUs, summing to 6.8 min.", "Together these used 2.5 vCPU-hours."]}}